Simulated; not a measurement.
{"formula": "Sr4Si2O7F2", "space_group": "P2_1/c", "property": "relaxed structure and formation energy", "method": {"name": "r²SCAN", "program": "dft", "known_error": "On oxides and halides in our tests, it missed measured formation enthalpies by 0.07 eV per atom and volumes by 1% on average. Its competing phases and elements may have used any of our builds. Put on one zero, their energies agreed within 0.13 meV per atom in nine of ten, but about one magnetic run in fifty ended in another state."}, "notes": ["A learned potential took the relaxation's first steps, and DFT finished it. No distortion of lower symmetry was looked for, except any that an order of spins or orbitals brings, so the crystal may be unstable against one.", "The hull is built from a list of measured and predicted phases of these elements, in the same method. Most of those were relaxed by a learned potential and then loosely by DFT, which in a few left the potential's cell as it was.", "A label such as Sr1 counts that element's sites, in the structure's order.", "Our list of phases has no other structure of this formula, so none was compared.", "The gap in r²SCAN is typically 20 to 30% too narrow, by our tests."], "structure": {"cell": {"a": 7.951, "b": 11.092, "c": 11.314, "beta": 110.26}, "sites": [["Sr", "4e", 0.0297, 0.0885, 0.3051], ["Sr", "4e", 0.1692, 0.6363, 0.5795], ["Sr", "4e", 0.3371, 0.1361, 0.9192], ["Sr", "4e", 0.4669, 0.5767, 0.181], ["Si", "4e", 0.1474, 0.199, 0.6288], ["Si", "4e", 0.2654, 0.7, 0.8668], ["O", "4e", 0.06, 0.7268, 0.8708], ["O", "4e", 0.132, 0.2329, 0.4859], ["O", "4e", 0.1999, 0.06, 0.6691], ["O", "4e", 0.2684, 0.2115, 0.2389], ["O", "4e", 0.2793, 0.5609, 0.8276], ["O", "4e", 0.2721, 0.7111, 0.2543], ["O", "4e", 0.3954, 0.7343, 0.0076], ["F", "4e", 0.0746, 0.0061, 0.9013], ["F", "4e", 0.4265, 0.503, 0.6034]], "relaxed_in": "r²SCAN", "before_relaxation": {"source": "a guess, made by putting other elements into another crystal's structure, and relaxing or resizing it with learned potentials", "space_group": "P2_1/c", "cell": {"a": 7.972, "b": 11.112, "c": 11.362, "beta": 110.14}, "sites": [["Sr", "4e", 0.0279, 0.0888, 0.3032], ["Sr", "4e", 0.1678, 0.6375, 0.5777], ["Sr", "4e", 0.339, 0.1388, 0.9221], ["Sr", "4e", 0.4677, 0.5755, 0.1823], ["Si", "4e", 0.1485, 0.198, 0.6312], ["Si", "4e", 0.2644, 0.6982, 0.8649], ["O", "4e", 0.0593, 0.7274, 0.8695], ["O", "4e", 0.1344, 0.2289, 0.4885], ["O", "4e", 0.201, 0.0601, 0.6741], ["O", "4e", 0.269, 0.2113, 0.2396], ["O", "4e", 0.2743, 0.5598, 0.8234], ["O", "4e", 0.2738, 0.7125, 0.2541], ["O", "4e", 0.3951, 0.7294, 0.0056], ["F", "4e", 0.0765, 0.0082, 0.9028], ["F", "4e", 0.426, 0.5053, 0.6023]]}}, "values": {"formation_energy_eV_per_atom": -3.48, "energy_above_hull_meV_per_atom": 0, "cohesive_energy_eV_per_atom": 6.02, "band_gap_eV": 5.0, "gap_is_direct": false, "least_direct_gap_eV": 5.05, "density_g_per_cm3": 3.95, "volume_Å3_per_atom": 15.6, "magnetic_order": "none", "dimensions_of_bonding": 3, "is_polar": false, "nearest_neighbours_Å": {"Si–O": 1.62, "Sr–F": 2.43, "Sr–O": 2.46}, "neighbours": {"Sr1": "1 F at 2.43 Å and 6 O at 2.50 to 2.77 Å", "Sr2": "3 F (1 at 2.46, 1 at 2.47 and 1 at 2.49 Å) and 5 O at 2.51 to 2.76 Å [distorted SrF₃O₅ cube]", "Sr3": "4 O at 2.46 to 2.79 Å and 3 F (1 at 2.47 and 2 at 2.49 Å)", "Sr4": "1 F at 2.45 Å and 5 O at 2.48 to 2.57 Å [SrFO₅ octahedron, angles 77 to 114°]", "Si1 and Si2": "4 O at 1.62 to 1.68 Å [SiO₄ tetrahedron, angles 102 to 116°]", "O1": "2 Si at 1.68 Å (159° apart) and 2 Sr at 2.69 and 2.77 Å", "O2, O3, O4, O5, O6 and O7": "1 Si at 1.62 Å and 3 Sr at 2.46 to 2.79 Å", "F1 and F2": "4 Sr at 2.43 to 2.49 Å"}, "shortest_distances_of_other_pairs_Å": {"Sr–Si": 3.15, "Si–Si": 3.3, "Sr–Sr": 3.85}, "lowest_mixture_of_other_formulas": [{"formula": "Sr2SiO4", "space_group": "P2_1/c", "share_of_atoms": 0.467, "formation_energy_eV_per_atom": -3.296, "structure_is_from": "the Materials Project"}, {"formula": "SrSiO3", "space_group": "C2/c", "share_of_atoms": 0.333, "formation_energy_eV_per_atom": -3.271, "structure_is_from": "the Materials Project"}, {"formula": "SrF2", "space_group": "Fm-3m", "share_of_atoms": 0.2, "formation_energy_eV_per_atom": -4.24, "structure_is_from": "the Materials Project"}], "energy_above_that_mixture_meV_per_atom": -4}, "notes_on_the_results": {"notes": ["Through its 4 to 6 O and 1 to 3 F, each Sr shares edges with 6 to 9 Sr and 0 to 3 Si, and corners with 0 to 1 Sr and 0 to 5 Si. Through its 4 O, each Si shares edges with 3 Sr, and corners with 5 Sr and 1 Si (Si–O–Si 159°).", "The formation energy is relative to fcc Sr (ferromagnetic in r²SCAN, unlike the real metal; the moments lower that metal by about 8 meV per Sr atom), diamond Si, O₂ molecules and F₂ molecules.", "The relaxed crystal is itself among the listed phases, one built by analogy with a form of Ca₄Si₂O₇F₂.", "No moments survive from a start with parallel spins.", "The band gap is indirect, from the zone-boundary point k = (0.5, 0, 0) to Γ. The least direct gap lies at Γ. Here k is in the reciprocal axes of the conventional cell."]}, "run_times": {"relaxation_and_ground_state": ["The learned potential PET-MAD, first guess at the structure, which DFT may not use (60 atoms): 26 s on 4 vCPUs (AMD EPYC).", "r²SCAN single point, 2 runs (60 atoms): 23 s (12 k-points, spin-polarised) and 30 s (48 k-points) on 16 vCPUs (AMD EPYC).", "r²SCAN relaxation (60 atoms, 12 k-points, 5 steps): 19 s on 16 vCPUs (AMD EPYC).", "r²SCAN single point with band energies, 3 runs (60 atoms, 12 k-points): from 17 s (bands at 10 k-points) to 52 s (bands at 20 k-points) on 16 vCPUs, summing to 1.9 min.", "Together these used 51 vCPU-minutes."]}}